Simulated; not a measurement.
{"formula": "CaBi6V4O20", "space_group": "P-1", "property": "point defect", "of": {"defect": "Bi on Ca's site"}, "method": {"name": "DD-RSH-CAM supercell at one k-point, with the atoms held where r²SCAN left them after a search in PBEsol, and corrected for its size", "program": "Our DFT code for the hybrid's energies, with VASP 6.6.1 for the search and the defect's orbitals, our DFT code for the band gap and the permittivities, and pydefect 0.10.1 for the correction", "known_error": "This sort of defect wasn't checked systematically, but donors' levels deeper than 0.1 eV were 0.4 eV from measured ones on average, and anion vacancies' 0.2 eV. Those checks against measurement, and any on this hybrid's levels in the notes, took its energies from VASP, and weren't repeated with our DFT code's, which are used here."}, "notes": ["Charges from +3 to −1 were calculated, in a supercell of 93 atoms whose images lie 10.5 Å apart. There, at one mean-value k-point, away from Γ, VASP relaxed 17 defect structures with PBEsol, and then, with r²SCAN, the best at each charge that the defect held. A relaxation stops, often at its first step in the second functional, once it is predicted to gain under 4 meV more in the first or 8 meV in the second, and that gain is counted. One that runs out of steps may have up to 50 meV left. The size correction (after Kumagai and Oba) uses a static permittivity of 23 to 79 by axis.", "Only the nearest neighbours are listed, so longer bonds may be left out.", "The remaining notes are on the crystal's structure and ground state.", "With spin–orbit coupling a gap in r²SCAN is usually too narrow, so it needn't be nearer the real one than the gap without."], "caution": "Some of these results are doubtful; see the notes after them.", "values": {"host_band_gap_eV": 4.95, "stable_charges": [1, 0], "further_charges_may_be_stable": true, "transition_levels": [{"charges": "+1/0", "above_valence_band_eV": 2.7, "below_conduction_band_eV": 2.25}]}, "structure": {"cell": {"a": 7.069, "b": 7.882, "c": 9.441, "alpha": 106.35, "beta": 94.35, "gamma": 112.91}, "sites": [["Ca", "1a", 0, 0, 0], ["Bi", "2i", 0.1975, 0.7113, 0.6714], ["Bi", "2i", 0.3491, 0.1334, 0.5214], ["Bi", "2i", 0.4205, 0.7896, 0.0699], ["V", "2i", 0.0553, 0.2704, 0.7635], ["V", "2i", 0.3363, 0.3845, 0.2543], ["O", "2i", 0.0611, 0.8052, 0.4214], ["O", "2i", 0.0961, 0.2243, 0.2652], ["O", "2i", 0.1181, 0.8355, 0.1341], ["O", "2i", 0.1653, 0.5232, 0.8351], ["O", "2i", 0.2462, 0.1882, 0.7595], ["O", "2i", 0.3366, 0.9094, 0.8939], ["O", "2i", 0.3449, 0.2925, 0.0697], ["O", "2i", 0.3565, 0.6188, 0.3082], ["O", "2i", 0.4488, 0.9651, 0.6286], ["O", "2i", 0.4675, 0.6226, 0.6332]], "relaxed_in": "r²SCAN", "starting_structure": "a calculated one from the Materials Cloud three-dimensional crystals database, as copied in the data set Massive Atomic Diversity"}, "ground_state": {"method": "r²SCAN", "program": "our DFT code", "energy_above_hull_meV_per_atom": 0, "magnetic_order": "none"}, "notes_on_the_results": {"notes": ["VASP then ran DD-RSH-CAM on three of the defect's structures and on the perfect cell, with the atoms held. Those are the states that were stable in r²SCAN or might become so, and the hybrid hasn't tested any other charge. The valence-band top is the perfect cell's highest level, moved by r²SCAN's step from its k-point to the true top, and the gap of 5.0 eV is DD-RSH-CAM's by our DFT code. These values leave out spin–orbit coupling, which narrows the ground state's gap by 0.16 eV. DD-RSH-CAM's share of exact exchange falls from 100% at short range to 20% at long range, which is the inverse of the crystal's electronic permittivity, and is half way between at 0.4 Å. Where a band edge is made of d levels whose shell isn't full, DD-RSH-CAM's gap can be far too wide: by 1 to 3 eV in the monoxides from MnO to NiO (Liu et al., 2020, J. Phys.: Condens. Matter 32, 015502). In our tests it is 0.7 eV too wide in TiO₂, whose shell is empty, and in LiCoO₂, whose cobalt has no moment, it is 6.5 eV where HSE06 gives 4.2. Our DFT code then ran each of VASP's DD-RSH-CAM supercells again, with its own PAW files, starting from VASP's spins, and sought no other spin. The hybrid's energies and forces, the potentials for its size corrections and the perfect cell's levels are all our DFT code's. VASP's runs give only the shapes and heights of the defect's orbitals, which decide whether a state counts, and the atoms' shares of the spin.", "As the Fermi level rises through the gap, the defect's charge goes from +1 to 0. (+1/0) lies 2.70 eV above the valence-band top and 2.25 eV below the conduction-band bottom. No negative state was found to be stable in the gap (but no starting structure put a second electron into the first one's distortion).", "Counting from the valence-band top, the study from r²SCAN's energies, in HSE06's gap of 4.0 eV, has (+1/0) at 3.02 eV. That puts (+1/0) 0.96 eV below HSE06's conduction-band bottom. That study's energy at a charge of 0 isn't plain r²SCAN's, whose self-interaction tends to spread a carrier. The trapped electron's energy is taken from its orbital, as calculated in the same structure without that carrier.", "At a charge of +1, it has 7 O at 2.32 to 2.65 Å, where Ca had 6 O at 2.36 to 2.49 Å, and lies 0.3 Å off the site. At a charge of 0, with one unpaired electron and 93% of the atoms' spin on one V, it has 6 O at 2.24 to 2.67 Å, where Ca had 6 O at 2.36 to 2.49 Å (of which 1 O is now 2.75 Å away).", "At a charge of 0, DD-RSH-CAM leaves a force of 1.6 eV/Å, net of any in the perfect cell, on an atom, so that state might gain up to some tenths of an eV by relaxing. With self-interaction taken out, the study in r²SCAN traps an electron 0.96 eV from the conduction-band bottom, at a charge of 0. Methods can differ by half an eV or more on such a carrier, even on one structure.", "The remaining notes are on the crystal's structure and ground state.", "The ground state's band edges weren't searched for again with spin–orbit coupling, so its gap with that may be too wide.", "Without spin–orbit coupling, a wide gap in r²SCAN of an oxide of Bi is typically within about 10% of the measured edge of absorption."]}, "run_times": {"this_property": ["Our DFT code, r²SCAN DFPT permittivity and Born charges with their ground state (31 atoms, 24 k-points, further k-points of its own for the field's response): 36 s on 16 vCPUs (AMD EPYC).", "Our DFT code, RPA@r²SCAN dielectric matrix at one q-point with its ground state (31 atoms, 2 k-points, 1,896 empty bands, 150 eV screening cutoff): 88 s on 16 vCPUs (AMD EPYC).", "Our DFT code, DD-RSH-CAM single point (31 atoms, 18 k-points): 4.6 min on 16 vCPUs (AMD EPYC).", "Our DFT code, DD-RSH-CAM's screened stand-in single point with band energies (31 atoms, 18 k-points, bands at 4 k-points): 5.8 min on 16 vCPUs (AMD EPYC).", "Our DFT code, r²SCAN single point (31 atoms, 24 k-points): 11 s on 16 vCPUs (AMD EPYC).", "Our DFT code, HSE06 single point with band energies (31 atoms, 18 k-points, bands at 4 k-points): 3.7 min on 16 vCPUs (AMD EPYC).", "Our DFT code, r²SCAN single point with band energies (31 atoms, 48 k-points, bands at 4 k-points): 14 s on 16 vCPUs (AMD EPYC).", "Our DFT code, r²SCAN DFPT Γ-point phonons, permittivity and Born charges with their ground state (31 atoms, 24 k-points, further k-points of its own for the field's response): 2.0 min on 16 vCPUs (AMD EPYC).", "Our DFT code, r²SCAN DFPT Γ-point phonons with their ground state (31 atoms, 100 k-points): 6.3 min on 16 vCPUs (AMD EPYC).", "pydefect, finite-size charge corrections, 26 runs: 2 to 6 s each on 4 vCPUs, summing to 72 s.", "Our DFT code, DD-RSH-CAM single point of a supercell, 4 runs (93 atoms, 1 k-point): from 5.0 min to 59 min (spin-polarised) on 4 vCPUs (Intel Xeon), summing to 2.2 h.", "Its runs, timed or not, include those on the perfect crystal, and the semilocal search for the defect's structures."]}}